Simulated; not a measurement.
{"material": "amorphous SiO₂/largely crystalline HfO₂ with an oxide layer of Eu, at 3.6×10¹⁴ cations/cm²", "family": "thinner and thicker dipole layers between amorphous silica and largely crystalline hafnia", "design": {"dopant": "Eu", "codopant": null, "share": 50, "cations": 4}, "added_cations_1e14_per_cm2": {"Eu": 3.63}, "method": "Learned potentials made this structure. NEP89 quenched the two films, and PET-MAD relaxed them, and then, with every mass set to 25 u, melted the middle of the stack at 5000 K, held it at 3200 K for 4.5 ps, cooled it to 1400 K in 9 ps and then to 100 K, and relaxed it. r²SCAN in VASP at 420 eV (PAW, Γ point, dipole correction) then relaxed it for up to 12 steps, towards 0.12 eV/Å. Atoms tagged 0 stayed where the potentials put them, and those tagged 2 moved as one body. A threshold shift is the vacuum step of a blank, which is the same stack with a layer of HfO₂, less this stack's. The learned potential is poor for open 4f shells, so it melted Y in place of Eu, and only the DFT relaxation tells the two apart. There Eu is trivalent, with its 4f electrons held in the core, so their levels are left out of the gap. Our DFT code has no PAW file of Eu, Gd or Yb with 4f in the core, so VASP calculated these cells. The undoped ones are our DFT code's. The blank's layer has as many cations as this one. What HSE06 adds to the blank is taken from a blank with eight. No cell was tested for whether bonds still join the silica to the hafnia.", "check_against_measurements": "At this dose the method failed its check. With La, Al and Y, mean shifts from the blank were 0.165 V off, where predicting no shift gives 0.166, though the three came out in the measured order. From the stack with no layer, which wasn't the check's zero, they were 0.05 V off. The measured values were interpolated or scaled from other doses, and the other elements and quantities are unchecked at this one. No measured shift was compared for Eu.", "limits": "There is no silicon channel, gate metal or fixed charge, and the layer was put at the interface by hand. The potentials have no explicit long-range electrostatics. PET-MAD's energies favour large dipoles more than r²SCAN's do, so it probably exaggerates differences between layers. The slab's free faces can set its gap. The melt's height is fixed by an assumed volume for each oxide, which the added thickness mostly repeats.", "note": "This is one small glass. Its step scatters from glass to glass by 0.6 to 1.2 V, depending on the layer, so only the mean of many is a prediction. A state's shares are of its weight inside VASP's PAW spheres, and another division would give other shares.", "zero_of_the_shifts": "The blank only adds HfO₂ to HfO₂, which should shift nothing, yet its vacuum step lies 0.21 ± 0.05 V from that of the stack with no layer, for an unknown cause. So the zero of these shifts is unsure by about that much, and those from the blank were mostly more negative than the measured ones.", "threshold_shift_of_all_cells_V": {"mean": -0.26, "standard_error": 0.078, "cells": 127, "mean_from_the_stack_with_no_layer": -0.049}, "r2SCAN": {"vacuum_step_hafnia_less_silica_eV": -1.703, "slab_gap_eV": 3.92, "highest_filled_state_shares": {"O": 0.94, "Si": 0.01, "Hf": 0.0, "Eu": 0.05}, "lowest_empty_state_shares": {"O": 0.13, "Si": 0.0, "Hf": 0.87, "Eu": 0.0}, "threshold_shift_V": 0.281, "largest_force_left_eV_per_angstrom": 1.254, "dopants": {"Eu": {"effective_coordination_number": 4.9, "oxygen_bond_angstrom": 2.31, "share_of_its_oxygens_on_Si": 0.61, "share_of_its_oxygens_on_Hf": 0.72}}, "Si_O_Si_bridges": 39, "oxygens_on_one_Si": 18, "O_O_bonds": 0}, "HSE06_on_that_structure": {"slab_gap_eV": 5.127}, "structure_from_the_learned_potentials": {"cell_angstrom": [10.5, 10.5, 28.0], "elements": "O Si Si Si O O O Si O O O O O O O Si O O Si Si O O Si O O Si O O Si O Si O Si O Si O O O Si O O O O O Si Si O O O Si O O O O Si O O Si O O O O O Si O Si O Si Si Si O O O O Hf O O O Hf Hf O Hf O Hf Hf O O Hf O O O O Hf O O O O Hf Hf O O O Hf O O Hf O O O O Hf O Hf Hf O O Hf Hf Hf O O O O O O O O O Hf O O Hf Hf Hf Hf O O O O Hf O O O O O Eu Eu O O O Eu O Eu O", "tags": "0001010110010101001110110111000101111000000100001001010101111010110001011212121111122222121211121222222211212221121212112122121111212212112221111111111111", "positions_angstrom": [[7.743, 0.365, 5.538], [9.655, 6.299, 8.157], [7.18, 1.645, 6.413], [8.113, 6.614, 10.739], [1.966, 5.513, 5.74], [2.665, 3.918, 9.658], [10.245, 7.582, 7.372], [2.717, 9.415, 10.26], [4.296, 8.944, 10.441], [6.762, 8.245, 5.344], [7.498, 1.3, 7.991], [10.03, 0.151, 10.484], [8.402, 5.485, 7.506], [8.383, 1.919, 11.596], [0.429, 5.288, 8.078], [3.486, 0.702, 16.488], [3.124, 0.401, 6.764], [3.268, 7.054, 7.502], [1.573, 8.79, 12.94], [1.78, 3.7, 10.983], [6.812, 7.563, 10.34], [9.973, 4.476, 5.787], [5.214, 7.569, 10.628], [6.475, 9.381, 14.153], [5.882, 6.712, 7.331], [9.634, 7.029, 13.405], [8.39, 9.917, 12.443], [7.407, 10.318, 10.088], [1.796, 0.036, 7.634], [5.55, 1.588, 6.214], [4.544, 6.226, 8.089], [1.84, 8.562, 11.335], [3.195, 3.532, 8.181], [9.205, 6.836, 9.568], [3.373, 5.914, 15.296], [3.025, 1.444, 15.092], [8.786, 8.056, 14.382], [1.057, 1.199, 8.529], [6.973, 10.341, 8.54], [4.412, 6.795, 5.204], [4.245, 4.676, 7.707], [9.366, 8.758, 5.352], [4.045, 2.17, 8.29], [5.111, 7.175, 12.189], [7.913, 9.271, 5.933], [8.308, 4.665, 6.109], [7.144, 5.593, 5.305], [2.264, 9.379, 8.68], [4.809, 6.686, 14.952], [2.872, 6.86, 5.925], [5.365, 10.351, 8.182], [4.581, 6.441, 9.673], [7.734, 9.245, 7.581], [6.218, 5.844, 17.237], [6.051, 6.814, 5.719], [0.598, 2.53, 10.696], [7.751, 3.126, 6.083], [8.537, 0.4, 11.153], [2.704, 3.02, 12.14], [0.852, 10.098, 13.56], [0.68, 7.496, 13.376], [1.903, 3.441, 7.169], [7.882, 5.067, 11.042], [0.908, 4.65, 6.646], [0.813, 4.837, 11.513], [8.096, 9.477, 13.952], [0.64, 10.018, 6.663], [0.274, 8.526, 6.172], [4.538, 0.976, 7.332], [0.837, 1.034, 10.129], [1.712, 7.989, 5.534], [2.271, 0.442, 10.69], [1.521, 3.755, 15.903], [2.045, 5.816, 20.974], [9.46, 2.385, 18.647], [10.018, 2.321, 20.768], [0.25, 2.912, 13.879], [2.046, 9.317, 20.977], [5.366, 2.492, 18.529], [4.422, 6.031, 18.514], [8.93, 4.429, 18.686], [7.492, 5.79, 18.749], [8.916, 7.158, 18.696], [3.512, 9.315, 22.375], [6.176, 0.572, 21.273], [7.291, 2.324, 20.975], [4.764, 5.822, 20.791], [6.176, 7.57, 21.273], [10.208, 5.601, 16.668], [4.807, 0.569, 22.747], [2.187, 5.918, 18.158], [7.622, 4.072, 22.792], [9.519, 9.164, 18.549], [6.304, 4.178, 19.242], [3.936, 4.046, 18.9], [7.289, 9.322, 20.978], [8.669, 0.109, 14.993], [3.512, 2.315, 22.375], [8.768, 2.321, 22.356], [10.061, 7.571, 22.722], [7.62, 0.574, 22.79], [10.017, 5.82, 20.768], [3.511, 5.816, 22.373], [4.763, 9.321, 20.792], [0.815, 7.799, 19.039], [4.905, 8.251, 13.749], [2.364, 7.565, 22.791], [6.059, 7.39, 19.193], [2.364, 4.066, 22.791], [4.807, 7.567, 22.748], [0.932, 0.566, 21.256], [7.904, 3.648, 15.199], [0.066, 5.816, 18.554], [0.932, 4.066, 21.253], [3.913, 8.001, 17.964], [2.363, 0.565, 22.796], [9.924, 4.105, 15.369], [8.768, 5.82, 22.355], [2.387, 3.789, 17.687], [5.655, 2.799, 16.548], [10.062, 4.067, 22.724], [0.834, 3.813, 18.992], [10.059, 0.57, 22.723], [4.807, 4.069, 22.749], [3.886, 5.062, 16.618], [4.764, 2.322, 20.792], [5.665, 0.577, 19.2], [10.308, 0.543, 18.871], [1.96, 8.088, 17.285], [0.062, 8.976, 16.857], [2.046, 2.314, 20.977], [2.258, 3.018, 14.033], [0.931, 7.567, 21.253], [8.768, 9.32, 22.355], [5.675, 9.338, 18.292], [7.291, 5.821, 20.976], [7.607, 9.476, 17.898], [4.933, 10.442, 16.671], [7.622, 7.57, 22.79], [6.176, 4.071, 21.274], [10.017, 9.32, 20.768], [2.336, 10.055, 16.692], [3.356, 1.867, 17.676], [9.528, 5.456, 13.851], [3.344, 4.747, 14.186], [0.356, 0.253, 15.478], [5.979, 4.645, 15.497], [7.587, 2.002, 18.217], [3.083, 8.832, 13.608], [9.78, 2.251, 16.61], [7.546, 1.649, 16.094], [8.87, 7.254, 12.016], [9.409, 3.801, 11.909], [2.258, 6.998, 15.651]]}, "structure_after_r2SCAN": {"cell_angstrom": [10.5, 10.5, 28.0], "elements": "O Si Si Si O O O Si O O O O O O O Si O O Si Si O O Si O O Si O O Si O Si O Si O Si O O O Si O O O O O Si Si O O O Si O O O O Si O O Si O O O O O Si O Si O Si Si Si O O O O Hf O O O Hf Hf O Hf O Hf Hf O O Hf O O O O Hf O O O O Hf Hf O O O Hf O O Hf O O O O Hf O Hf Hf O O Hf Hf Hf O O O O O O O O O Hf O O Hf Hf Hf Hf O O O O Hf O O O O O Eu Eu O O O Eu O Eu O", "tags": "0001010110010101001110110111000101111000000100001001010101111010110001011212121111122222121211121222222211212221121212112122121111212212112221111111111111", "positions_angstrom": [[7.743, 0.365, 5.538], [9.655, 6.299, 8.157], [7.18, 1.645, 6.413], [8.059, 6.691, 10.723], [1.966, 5.513, 5.74], [2.69, 3.895, 9.705], [10.245, 7.582, 7.372], [2.645, 9.403, 10.271], [4.208, 8.906, 10.533], [6.762, 8.245, 5.344], [7.498, 1.3, 7.991], [9.998, 0.213, 10.484], [8.402, 5.485, 7.506], [8.325, 2.018, 11.436], [0.429, 5.288, 8.078], [3.102, 1.242, 16.435], [3.124, 0.401, 6.764], [3.268, 7.054, 7.502], [1.349, 8.941, 12.857], [1.993, 3.55, 11.135], [6.749, 7.59, 10.26], [9.973, 4.476, 5.787], [5.173, 7.544, 10.647], [6.268, 9.573, 14.09], [5.882, 6.712, 7.331], [9.44, 7.235, 13.422], [8.271, 10.095, 12.461], [7.394, 10.312, 10.081], [1.796, 0.036, 7.634], [5.55, 1.588, 6.214], [4.544, 6.226, 8.089], [1.647, 8.59, 11.264], [3.195, 3.532, 8.181], [9.222, 6.802, 9.594], [2.962, 6.444, 15.294], [2.603, 1.983, 15.051], [8.592, 8.279, 14.381], [1.057, 1.199, 8.529], [6.973, 10.341, 8.54], [4.412, 6.795, 5.204], [4.245, 4.676, 7.707], [9.366, 8.758, 5.352], [4.045, 2.17, 8.29], [5.123, 7.194, 12.23], [7.913, 9.271, 5.933], [8.308, 4.665, 6.109], [7.144, 5.593, 5.305], [2.264, 9.379, 8.68], [4.426, 7.181, 14.982], [2.872, 6.86, 5.925], [5.365, 10.351, 8.182], [4.539, 6.425, 9.681], [7.734, 9.245, 7.581], [5.795, 6.312, 17.255], [6.051, 6.814, 5.719], [0.676, 2.556, 10.732], [7.751, 3.126, 6.083], [8.493, 0.468, 11.119], [2.933, 2.847, 12.259], [0.589, 10.26, 13.398], [0.5, 7.646, 13.356], [1.903, 3.441, 7.169], [7.85, 5.15, 11.08], [0.908, 4.65, 6.646], [1.148, 4.588, 12.133], [7.896, 9.712, 13.969], [0.64, 10.018, 6.663], [0.274, 8.526, 6.172], [4.538, 0.976, 7.332], [0.83, 1.052, 10.13], [1.712, 7.989, 5.534], [2.254, 0.444, 10.694], [1.132, 4.212, 15.853], [1.449, 6.339, 20.99], [8.995, 2.894, 18.684], [9.422, 2.843, 20.783], [-0.108, 2.982, 14.004], [1.45, 9.839, 20.993], [4.868, 3.01, 18.544], [3.989, 6.502, 18.496], [8.421, 4.929, 18.763], [7.02, 6.315, 18.81], [8.438, 7.674, 18.594], [2.915, 9.838, 22.39], [5.58, 1.095, 21.288], [6.695, 2.846, 20.991], [4.167, 6.344, 20.806], [5.58, 8.093, 21.289], [9.723, 5.898, 16.697], [4.21, 1.092, 22.763], [1.675, 6.425, 18.144], [7.026, 4.595, 22.807], [9.11, 9.687, 18.526], [5.742, 4.739, 19.266], [3.424, 4.551, 18.884], [6.692, 9.844, 20.993], [8.379, 0.402, 14.976], [2.915, 2.837, 22.39], [8.172, 2.843, 22.371], [9.464, 8.093, 22.738], [7.024, 1.096, 22.806], [9.421, 6.342, 20.783], [2.914, 6.338, 22.388], [4.167, 9.843, 20.807], [0.311, 8.308, 19.064], [4.702, 8.506, 13.582], [1.767, 8.087, 22.806], [5.59, 7.914, 19.211], [1.767, 4.588, 22.806], [4.211, 8.089, 22.763], [0.336, 1.088, 21.271], [7.522, 3.907, 15.194], [-0.432, 6.31, 18.545], [0.335, 4.588, 21.268], [3.483, 8.495, 17.977], [1.767, 1.088, 22.811], [9.527, 4.366, 15.435], [8.172, 6.342, 22.371], [1.892, 4.331, 17.667], [5.229, 3.266, 16.596], [9.466, 4.59, 22.739], [0.336, 4.33, 19.012], [9.463, 1.093, 22.739], [4.211, 4.592, 22.764], [3.424, 5.575, 16.623], [4.168, 2.845, 20.807], [5.136, 1.077, 19.21], [9.888, 1.052, 19.02], [1.543, 8.606, 17.316], [-0.297, 9.555, 16.895], [1.45, 2.837, 20.992], [1.887, 3.572, 13.893], [0.335, 8.089, 21.268], [8.171, 9.842, 22.371], [5.229, 9.857, 18.281], [6.694, 6.343, 20.991], [7.165, 10.064, 17.869], [4.58, 11.0, 16.637], [7.025, 8.093, 22.805], [5.58, 4.594, 21.289], [9.42, 9.843, 20.783], [2.007, 10.538, 16.642], [2.934, 2.395, 17.63], [9.334, 5.668, 13.867], [2.929, 5.289, 14.165], [0.129, 0.769, 15.224], [5.632, 5.057, 15.471], [7.121, 2.512, 18.3], [2.876, 9.052, 13.461], [9.357, 2.645, 16.71], [7.072, 1.872, 16.195], [8.726, 7.426, 11.997], [9.376, 3.83, 11.935], [1.862, 7.541, 15.681]]}, "run_times": ["melt and quench of 2 cells with the learned potential PET-MAD, 64 runs (154 atoms): 1,886 to 5,614 s each on 4 vCPUs (AMD EPYC, Intel Xeon).", "r²SCAN relaxation in VASP, 127 runs (154 atoms): 874 to 3,984 s each on 16 vCPUs (AMD EPYC, Intel Xeon).", "HSE06 single point in VASP, 4 runs (154 atoms): 1,485 to 1,872 s each on 16 vCPUs (AMD EPYC, Intel Xeon)."]}